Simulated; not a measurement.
{"formula": "Li2ThP2", "space_group": "P-3m1", "property": "orbital make-up of the electronic states", "method": {"name": "r²SCAN, with Löwdin's projections of the states", "program": "our DFT code", "known_error": "In our tests on 61 crystals, our DFT code and VASP agreed within 0.05 eV on a centre and 1 point on a share nine times in ten, but another choice of orbitals often changes a share by 10 to 60% of itself, and typically moves a centre by 0.1 eV, or by 0.3 for an early metal's d and 0.7 for a metal's p."}, "notes": ["Our DFT code projects the states on free atoms' orbitals, made orthogonal by Löwdin's method, and our own script averages over energy, so counts and shares are approximate.", "A shell's centre is the mean energy of the middle 80% of its filled states, over all its element's atoms, and its marks are the means around their 10% and 90% points. Its count includes its share of the bonds, so a formally empty shell has one too.", "Energies are from the valence-band top, and states are counted down to −12 eV, or −17 for Th 6d and P 3p. A shell may have gaps between its marks, so its centre is a mean and needn't be a level. Weight in a distant band can pull a mark far out, and the centre too.", "The shares of the highest filled and the lowest empty state are means over any states that are degenerate with them. Those within 0.3 eV can differ, since a flatter band nearby can outweigh that state.", "In reality the 5f states of Th are much changed by spin–orbit coupling and by correlation, which are left out, so their figures are only a rough guide.", "The rest of the states lies in shells that aren't named, such as most elements' outer s, or in no orbital, as between the atoms. Most metals' empty p shells aren't projected on, so their neighbours' counts and shares take in part of that weight.", "The d shell of Th is wide enough to take in part of the neighbours' states, so its weight in the filled states can be too high.", "The f shell of Th is empty in the free atom, so its count is mixed in from other states, and its weight in the filled states depends much on the projection.", "r²SCAN puts the empty f levels of Th too low, so their share of the lowest empty states can be too high.", "These states are calculated without spin–orbit coupling, which would split Th 5f and Th 6d.", "The remaining notes are on the crystal's structure and ground state.", "The gap in r²SCAN is typically 20 to 30% too narrow, by our tests."], "structure": {"cell": {"a": 4.207, "c": 6.779}, "sites": [["Li", "2d", "1/3", "2/3", 0.3817], ["Th", "1a", 0, 0, 0], ["P", "2d", "1/3", "2/3", 0.7632]], "relaxed_in": "r²SCAN", "starting_structure": "a calculated one from the Open Quantum Materials Database"}, "values": {"filled_shells": {"Th 6d": {"electrons_per_atom": 2.5, "centre_eV": null, "lower_mark_eV": null, "upper_mark_eV": -0.9}, "Th 5f": {"electrons_per_atom": 0.6, "centre_eV": -0.84, "lower_mark_eV": -4.0, "upper_mark_eV": -0.2}, "P 3p": {"electrons_per_atom": 4.2, "centre_eV": -1.34, "lower_mark_eV": -2.6, "upper_mark_eV": -0.4}}, "shares_within_0.3_eV_of_the_valence_band_top_percent": {"P 3p": 77, "Th 5f": 15, "Th 6d": 4, "the rest": 4}, "shares_within_0.3_eV_of_the_conduction_band_bottom_percent": {"Th 6d": 61, "P 3p": 14, "Th 5f": 11, "the rest": 14}, "shares_of_the_highest_filled_state_percent": {"P 3p": 74, "Th 5f": 24, "the rest": 2}, "shares_of_the_lowest_empty_state_percent": {"Th 6d": 75, "P 3p": 12, "the rest": 13}}, "ground_state": {"method": "r²SCAN", "program": "our DFT code", "energy_above_hull_meV_per_atom": 0, "magnetic_order": "none"}, "notes_on_the_results": {"notes": ["Part of Th 6d lies far down, among the s bands, which pull its lower mark down to −8.8 eV, and can pull its centre too, which comes out at −2.53 eV, so neither is given as a value."]}, "run_times": {"this_property": ["Our DFT code, r²SCAN single point with density of states (5 atoms, 196 k-points, 1,800-point k-mesh for the density of states): 15 s on 4 vCPUs (Intel Xeon)."]}}